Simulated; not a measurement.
{"material": "amorphous Si₈₆Sr₈Al₆ oxide", "nominal_atomic_percent": {"Al": 2.08, "O": 65.4, "Si": 29.76, "Sr": 2.77}, "how_its_cells_were_made": "The learned potential PET-MAD-S 1.6 cooled 6 melts of about 101 atoms (starting temperature 4200 to 4500 K) at 93 to 99 K/ps, with its pressure corrected to DFT's, to 45% of their starting temperature, and then to 300 K in a few ps. VASP, in r²SCAN+rVV10 without spin, then relaxed each glass's atoms and volume at 0 K. Springs kept the hot anions from pairing. So fast a quench leaves more disorder than a real glass has, and the composition may really crystallise or unmix.", "cell": "Number 3 of 6. One cell's values scatter about the glass's.", "atoms_in_the_cell": {"Al": 2, "O": 66, "Si": 30, "Sr": 3}, "structure": {"method": "A learned potential's quench, last relaxed in r²SCAN+rVV10 by our DFT code.", "cubic_cell_side_angstrom": 11.195, "positions_angstrom": {"Al": [[2.54, 10.36, 10.99], [1.27, 8.22, 8.81]], "O": [[4.87, 2.19, 8.81], [9.35, 10.18, 10.24], [8.6, 1.85, 3.74], [1.84, 8.73, 10.49], [10.73, 8.18, 9.15], [9.07, 0.09, 7.78], [6.19, 2.27, 11.09], [6.56, 4.14, 9.22], [7.86, 3.51, 5.44], [4.38, 4.12, 10.55], [11.02, 0.68, 9.45], [6.31, 7.85, 1.37], [6.59, 10.86, 10.93], [8.75, 5.82, 4.52], [7.92, 10.51, 3.19], [1.71, 0.05, 5.86], [5.48, 5.91, 2.9], [5.69, 8.54, 9.98], [8.43, 7.88, 10.84], [7.58, 10.14, 5.85], [4.14, 10.06, 0.36], [2.47, 2.49, 5.54], [9.27, 5.21, 7.02], [10.02, 8.02, 4.09], [2.06, 5.08, 11.05], [8.98, 4.82, 9.6], [7.6, 9.28, 8.34], [4.65, 10.73, 9.11], [3.94, 4.1, 1.84], [1.97, 9.5, 7.8], [0.64, 8.74, 5.71], [1.61, 7.44, 1.77], [4.11, 8.13, 2.89], [6.51, 0.48, 7.62], [6.16, 1.43, 4.7], [5.49, 9.77, 4.32], [3.14, 9.24, 5.2], [6.75, 5.79, 6.19], [7.41, 8.13, 4.19], [4.43, 5.69, 7.38], [1.49, 4.33, 3.78], [5.66, 7.99, 7.34], [10.12, 2.92, 7.91], [1.31, 10.18, 1.1], [2.57, 4.33, 8.55], [3.96, 0.77, 6.86], [4.12, 6.46, 0.72], [1.04, 2.9, 10.18], [8.61, 6.89, 2.14], [10.36, 0.34, 2.31], [2.29, 5.17, 6.04], [4.72, 7.17, 5.18], [4.13, 4.06, 4.41], [6.37, 3.51, 3.15], [7.18, 6.64, 8.87], [7.22, 5.68, 0.15], [0.15, 5.07, 8.97], [1.6, 1.73, 7.89], [0.62, 9.67, 3.39], [10.02, 10.67, 5.06], [1.85, 0.84, 2.87], [2.31, 0.62, 10.16], [10.66, 8.44, 0.57], [2.1, 6.87, 8.1], [8.41, 1.36, 9.99], [8.04, 1.12, 1.37]], "Si": [[9.48, 0.32, 9.37], [3.57, 4.94, 0.47], [7.66, 7.1, 0.83], [6.55, 8.1, 8.69], [2.44, 1.3, 6.63], [4.39, 8.55, 4.43], [1.2, 1.49, 9.45], [8.16, 5.07, 5.85], [2.82, 5.57, 7.54], [9.95, 4.42, 8.35], [7.15, 2.56, 4.26], [7.31, 1.1, 11.15], [5.49, 3.17, 9.93], [2.54, 4.01, 4.89], [1.05, 8.49, 0.79], [4.97, 7.12, 1.93], [5.29, 10.04, 10.45], [1.42, 4.39, 9.7], [5.42, 6.62, 6.53], [5.01, 0.75, 8.11], [8.65, 7.21, 3.72], [0.74, 11.02, 2.48], [7.14, 9.73, 4.37], [10.78, 9.39, 4.61], [4.99, 4.37, 3.06], [1.9, 9.65, 6.22], [7.49, 5.33, 9.77], [8.8, 0.6, 2.69], [9.81, 8.64, 10.4], [7.66, 10.57, 7.37]], "Sr": [[4.0, 0.8, 3.95], [1.04, 6.63, 3.85], [10.09, 1.68, 5.94]]}}, "density": {"method": "The volume that VASP's r²SCAN+rVV10 gave after the learned potential's quench.", "known_error": "It was 4% from the measured density (root mean square) in 45 oxide glasses and dense films.", "g_per_cm3": 2.62}, "thermal_conductivity": {"method": "Calculated by the harmonic theory of Allen and Feldman, in r²SCAN+rVV10 without spin, by our plane-wave PAW DFT code. That relaxed the cell's atoms again at its volume, to 0.003 eV/Å, and found its force constants by perturbation theory, at 500 eV and Γ. They were interpolated to 4×4×4 wavevectors, with the long-ranged forces of the Born charges. A mode's diffusivity sums its couplings to the others by the heat flux, and we gave that sum's delta function a Gaussian's standard deviation of 1.4 meV, which is four spacings of the lower half of the modes. The modes have Bose–Einstein statistics, and the structure is frozen at every temperature. Anharmonicity, the long free paths of sound waves, any electrons' heat and a film's interfaces are left out.", "known_error": "It usually reads low, and it failed its check on films. For about 55 bulk oxide glasses at room temperature, it gave a median 0.8 of the measured value, and 0.65 to 1.1 for eight in ten. About a quarter of those were measured as diffusivities, which we multiplied by our own heat capacities. For 19 oxide and nitride films the median was 0.8 too, but that range was 0.5 to 1.6, and it predicted the changes between one laboratory's films no better than assuming none. In–Zn and In–Ga–Zn oxides read 0.45 to 0.75, and no oxide of Hf or Zr could be checked. Other temperatures are nearly unchecked, and the cold values can be much lower still, as Si₃N₄'s was at 100 K.", "at_300_k_w_per_m_k": 0.975, "along_x_y_and_z_at_300_k_w_per_m_k": [1.01, 0.959, 0.955], "by_temperature_w_per_m_k": {"100 K": 0.488, "150 K": 0.676, "200 K": 0.808, "250 K": 0.903, "300 K": 0.975, "400 K": 1.07, "500 K": 1.14, "600 K": 1.18}}, "dielectric_response": {"method": "Perturbation theory in r²SCAN+rVV10 by our DFT code, on a shifted 2×2×2 mesh, with the ions' part from the harmonic modes at Γ. One soft mode can dominate that part in a cell.", "known_error": "These weren't themselves checked against measurements. In 356 oxide cells both constants were a median 2% above those of a method in VASP, whose static constant erred by about 25% against measured oxides. That one was 1.6 to 1.8 times too high for five of nine films with much La or Zr, and only 0.4 to 0.6 of the four highest measured constants, those of Nb₂O₅, SrTa₂O₆, LaLuO₃ and a bismuth borate.", "electronic_dielectric_constant": 2.35, "static_dielectric_constant": 5.84, "mean_born_charges_e": {"Al": 2.72, "O": -1.67, "Si": 3.24, "Sr": 2.47}}, "run_times": ["r²SCAN+rVV10 relaxation, perturbation theory with a field and Allen–Feldman sums in our DFT code (101 atoms): 425 s on 16 vCPUs (AMD EPYC)."]}